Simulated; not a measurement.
{"formula": "CePdIn5", "space_group": "P4/mmm", "property": "magnetic ground state among collinear orders", "method": {"name": "r²SCAN", "program": "dft", "known_error": "On compounds of Ce, Yb and the actinides in our tests, it told rightly whether a magnet has a net moment or is an antiferromagnet in 29 of 41, and gave moments to 30 of 43 that have no magnetic order. Its competing phases and elements may have used any of our builds. Put on one zero, their energies agreed within 0.13 meV per atom in nine of ten, but about one magnetic run in fifty ended in another state."}, "notes": ["The moments are spins alone, and a site's is that within a sphere whose radius is about 0.4 of its atom's shortest bond.", "r²SCAN leaves the 4f electron of trivalent Ce at the Fermi level, which can make an insulator a metal. A partly filled 4f shell has several states in r²SCAN, and a calculation can end in one that is up to 0.1 eV per atom above the lowest.", "r²SCAN can give a metal moments that are too large, or that the real one lacks, and can choose the wrong order.", "The moment on Ce is the spin alone, without the orbital moment, which opposes the spin and is usually larger."], "caution": "Some of these results are doubtful; see the notes after them.", "structure": {"cell": {"a": 4.735, "c": 7.525}, "sites": [["Ce", "1a", 0, 0, 0], ["Pd", "1b", 0, 0, 0.5], ["In", "1c", 0.5, 0.5, 0], ["In", "4i", 0, 0.5, 0.3004]], "relaxed_in": "r²SCAN", "starting_structure": "a calculated one from the Open Quantum Materials Database"}, "values": {"magnetic_order": "antiferromagnetic", "kind_of_order_is_decided_in_this_method": false, "net_moment_μB_per_formula_unit": 0.0, "site_moments_μB": {"Ce": [0.98, -0.98]}, "list_of_orders": [{"order": "the ground state's order (spins opposed in all of the Ce–Ce pairs at 4.74 Å and none at 7.53 Å)", "energy_meV_per_magnetic_atom": -11.4}, {"order": "spins opposed in half of the Ce–Ce pairs at 4.74 Å and none at 7.53 Å", "energy_meV_per_magnetic_atom": -5.3}, {"order": "spins opposed in all of the Ce–Ce pairs at 4.74 Å and all at 7.53 Å", "energy_meV_per_magnetic_atom": -3.1}, {"order": "spins opposed in half of the Ce–Ce pairs at 4.74 Å and all at 7.53 Å", "energy_meV_per_magnetic_atom": -1.2}, {"order": "parallel spins", "energy_meV_per_magnetic_atom": 0}]}, "ground_state": {"method": "r²SCAN", "program": "dft", "energy_above_hull_meV_per_atom": 0}, "notes_on_the_results": {"notes": ["By their coarse meshes of k-points, the list's energies can be several meV off.", "The magnetic order is undecided, since the lowest states are too close to rank with confidence. One of them has a net moment of 1.1 μB per formula unit, and the values are for another. Spins are opposed in all of the Ce–Ce pairs at 4.74 Å and in none at 6.70 Å. The spins form alternating (110) layers, 3.3 Å apart.", "This is the lowest state found from seven collinear starts. The list's distances and energies, per Ce, are from rougher runs with fewer k-points, on the structure relaxed from parallel spins. With the full k-points, and relaxed only where that promised a gain, this state lies 3.8 meV per Ce below parallel spins. Relaxing this order promised next to no gain, so its structure is the one to which the parallel start relaxed. The list leaves out further states, from +1.4 up."]}}